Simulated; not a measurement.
{"formula": "Sr2Hf3S8", "space_group": "C2/m", "property": "phonon spectrum", "method": {"name": "harmonic phonons by finite displacements in r²SCAN+rVV10", "program": "The DFT code for the forces and phonopy 4.13 for the interpolation, with our own scripts for the force constants and sums", "known_error": "In our tests of r²SCAN on insulators without moments, the highest optical frequency at Γ, without any longitudinal shift, was typically 1.3% from the measured one (91 crystals) and the entropy at 298 K 1.2% (62), with nine in ten within about 6 and 4%, but one soft polar mode was 30% too low."}, "notes": ["The force constants are from frozen waves at 6 distinct wavevectors, on a superlattice that is at least 12 Å across.", "The LO–TO splitting is from Born charges and ε∞ found by perturbation theory with r²SCAN.", "The sums over the modes are given whether or not the crystal survives to each temperature, and leave out anharmonicity and thermal expansion.", "An instability between the calculated wavevectors could be missed, as could a weak one to a uniform strain.", "The Debye temperature is that of a Debye spectrum with the same mean frequency, and can lie far from the usual one, which rests on the sound waves.", "The dispersion's lines are in the reciprocal axes of the conventional cell, and run from Γ up to the wave that doubles the primitive cell. A point with * is interpolated, which is least sure for the lowest branches, and can make a real mode imaginary. At ζ = 0 the longitudinal modes have their shift for that direction.", "Wavevectors q are in the reciprocal axes of the conventional cell.", "The values leave out spin–orbit coupling.", "The remaining notes are on the crystal's structure and ground state.", "The gap in r²SCAN+rVV10 is typically 20 to 30% too narrow, by our tests."], "values": {"has_imaginary_modes": false, "highest_frequency_cm-1": 368, "optical_frequencies_at_gamma_cm-1": [61, 65, 70, 80, 96, 98, 107, 111, 120, 124, 127, 135, 157, 165, 168, 172, 183, 189, 204, 214, 221, 242, 248, 250, 257, 260, 292, 292, 295, 311, 312, 316, 328, 328, 354, 363], "frequencies_at_zone_boundary_cm-1": {"q = (1/2, 1/2, 1/2)": [31, 54, 60, 62, 75, 77, 78, 84, 86, 108, 121, 123, 124, 127, 144, 150, 157, 181, 183, 190, 206, 208, 215, 219, 233, 250, 254, 255, 286, 287, 298, 304, 308, 313, 325, 329, 343, 351, 364], "q = (1, 0, 0)": [32, 38, 56, 64, 72, 76, 80, 84, 87, 103, 104, 119, 128, 130, 150, 151, 158, 164, 166, 187, 192, 210, 215, 225, 242, 248, 250, 257, 260, 294, 302, 303, 304, 308, 329, 330, 357, 357, 368], "q = (1/2, 1/2, 0)": [38, 41, 52, 65, 73, 74, 82, 86, 98, 100, 111, 116, 125, 137, 140, 148, 154, 174, 176, 195, 202, 211, 218, 237, 239, 253, 256, 258, 287, 290, 298, 299, 308, 319, 326, 329, 344, 352, 363], "q = (1, 0, 1/2)": [48, 49, 51, 52, 62, 72, 74, 80, 84, 100, 111, 126, 135, 140, 150, 164, 166, 166, 177, 177, 198, 204, 212, 218, 237, 244, 255, 265, 287, 292, 298, 299, 299, 307, 331, 333, 337, 363, 363], "q = (0, 0, 1/2)": [51, 53, 53, 60, 61, 73, 78, 82, 101, 104, 119, 121, 124, 128, 136, 162, 162, 169, 178, 178, 191, 203, 213, 223, 236, 244, 247, 266, 289, 295, 297, 305, 312, 317, 322, 328, 334, 355, 365]}, "dispersion_cm-1": {"(ζ, 0, 0)": {"ζ = 0": [0, 0, 0, 61, 65, 70, 80, 96, 98, 107, 111, 124, 125, 132, 135, 157, 165, 168, 178, 189, 191, 207, 214, 221, 242, 248, 250, 260, 264, 292, 295, 300, 311, 312, 324, 327, 354, 363, 363], "ζ = 1/2*": [19, 28, 49, 60, 66, 71, 82, 86, 96, 102, 105, 123, 129, 132, 139, 155, 164, 168, 171, 188, 192, 208, 215, 223, 241, 248, 250, 260, 261, 294, 295, 304, 309, 310, 327, 328, 355, 360, 366], "ζ = 1": [32, 38, 56, 64, 72, 76, 80, 84, 87, 103, 104, 119, 128, 130, 150, 151, 158, 164, 166, 187, 192, 210, 215, 225, 242, 248, 250, 257, 260, 294, 302, 303, 304, 308, 329, 330, 357, 357, 368]}, "(0, ζ, 0)": {"ζ = 0": [0, 0, 0, 61, 65, 71, 80, 96, 98, 108, 111, 120, 124, 127, 135, 157, 168, 172, 183, 188, 204, 214, 221, 236, 242, 248, 257, 260, 277, 292, 295, 311, 312, 316, 316, 328, 346, 354, 363], "ζ = 1/2*": [32, 47, 54, 65, 67, 73, 81, 90, 97, 105, 110, 118, 122, 137, 141, 144, 154, 174, 178, 194, 202, 212, 215, 238, 240, 252, 254, 261, 285, 295, 295, 304, 306, 315, 327, 334, 340, 353, 363], "ζ = 1": [32, 38, 56, 64, 72, 76, 80, 84, 87, 103, 104, 119, 128, 130, 150, 151, 158, 164, 166, 187, 192, 210, 215, 225, 242, 248, 250, 257, 260, 294, 302, 303, 304, 308, 329, 330, 357, 357, 368]}, "(0, 0, ζ)": {"ζ = 0": [0, 0, 0, 61, 65, 70, 80, 98, 100, 107, 111, 120, 124, 135, 145, 157, 165, 168, 172, 189, 190, 214, 221, 224, 242, 248, 250, 260, 285, 292, 295, 311, 312, 316, 326, 327, 349, 354, 363], "ζ = 1/4*": [30, 32, 54, 62, 66, 67, 75, 88, 99, 104, 109, 118, 130, 135, 141, 158, 162, 172, 173, 185, 190, 212, 218, 222, 237, 244, 249, 263, 285, 294, 296, 307, 313, 316, 323, 332, 339, 356, 365], "ζ = 1/2": [51, 53, 53, 60, 61, 73, 78, 82, 101, 104, 119, 121, 124, 128, 136, 162, 162, 169, 178, 178, 191, 203, 213, 223, 236, 244, 247, 266, 289, 295, 297, 305, 312, 317, 322, 328, 334, 355, 365]}}, "density_of_states": {"bin_width_cm-1": 20, "percent_of_modes": [0, 2, 6, 9, 7, 6, 6, 6, 5, 5, 7, 4, 7, 2, 7, 8, 6, 4, 3]}, "mean_frequency_cm-1": 193, "mean_frequency_by_element_cm-1": {"Sr": 117, "Hf": 111, "S": 243}, "debye_temperature_of_the_mean_frequency_K": 371, "widest_gap_cm-1": 0, "zero_point_energy_meV_per_atom": 36.0, "vibrational_free_energy_meV_per_atom": {"50 K": 35, "100 K": 31, "200 K": 13, "298 K": -15, "600 K": -144, "1000 K": -374}, "vibrational_entropy_J_per_K_mol_atoms": {"50 K": 3.9, "100 K": 11.0, "200 K": 23.3, "298 K": 32.0, "600 K": 48.6, "1000 K": 61.2}, "isochoric_heat_capacity_J_per_K_mol_atoms": {"50 K": 6.7, "100 K": 14.0, "200 K": 20.8, "298 K": 22.9, "600 K": 24.4, "1000 K": 24.7}, "isochoric_specific_heat_at_298_K_J_per_g_K": 0.307, "mean_on_site_force_constant_N_per_m": {"Sr": 84, "Hf": 186, "S": 125}, "rms_displacement_along_one_axis_at_298_K_Å": {"Sr": 0.108, "Hf": 0.097, "S": 0.105}, "rms_displacement_along_one_axis_at_0_K_Å": {"Sr": 0.044, "Hf": 0.035, "S": 0.052}, "rms_displacement_by_axis_at_298_K_Å": {"Sr": {"a": 0.1, "b": 0.113, "c": 0.112}, "Hf": {"a": 0.102, "b": 0.096, "c": 0.095}, "S": {"a": 0.102, "b": 0.103, "c": 0.107}}}, "structure": {"cell": {"a": 14.247, "b": 7.526, "c": 6.453, "beta": 108.59}, "sites": [["Sr", "4i", 0.2624, 0, 0.8335], ["Hf", "2a", 0, 0, 0], ["Hf", "4h", 0, 0.2627, 0.5], ["S", "4i", 0.1033, 0, 0.402], ["S", "4i", 0.3878, 0, 0.5468], ["S", "8j", 0.1049, 0.2332, 0.8981]], "relaxed_in": "r²SCAN+rVV10", "starting_structure": "a calculated one from the Alexandria database"}, "ground_state": {"method": "r²SCAN+rVV10", "program": "dft", "energy_above_hull_meV_per_atom": 33, "magnetic_order": "none"}, "notes_on_the_results": {"notes": ["The optical frequencies at Γ are without the shift of the longitudinal modes, which takes none above the highest.", "The zone's boundary is listed only where a wave doubles the cell. The softest mode there has 59% of its kinetic energy on Hf, 28% on S and 13% on Sr.", "The spectrum has no gap wider than 6 cm⁻¹."]}, "run_times": {"this_property": ["r²SCAN+rVV10 single point, 106 runs: from 14 s (13 atoms, 96 k-points) to 75 s (26 atoms, 48 k-points) on 16 vCPUs, summing to 57 min.", "r²SCAN DFPT permittivity and Born charges with their ground state (13 atoms, 48 k-points, further k-points of its own for the field's response): 29 s on 16 vCPUs (AMD EPYC).", "phonopy, phonon spectrum and thermal properties from given force constants (13 atoms): 5 s on 4 vCPUs (AMD EPYC).", "phonopy, phonon density of states from given force constants (13 atoms): 3 s on 4 vCPUs (AMD EPYC).", "phonopy, phonon dispersion from given force constants (13 atoms): 2 s on 4 vCPUs (AMD EPYC).", "Together these used 15 vCPU-hours."]}}